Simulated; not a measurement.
{"formula": "LiNb3O8", "space_group": "P2_1/c", "property": "relaxed structure and ground state", "method": {"name": "PBE+D3", "program": "dft", "in_general": "The crystal is relaxed with density functional theory in a plane-wave PAW code, using PBE+D3, with spin. That is PBE, a GGA functional, with the D3(BJ) correction for dispersion forces. DFT starts from a learned potential's guess (PET-MAD or PET-OMat) where that lies near the starting structure, and from the starting structure too where the guess goes far. A few collinear magnetic orders are tried wherever a moment survives, and the relaxation keeps the starting symmetry unless such an order lowers it. All this is at 0 K, for perfectly ordered crystals, without zero-point energy, spin–orbit coupling or a Hubbard U."}, "values": {"volume_Å3_per_atom": 11.48, "density_g_per_cm3": 4.99, "formation_energy_eV_per_atom": -2.641, "band_gap_eV": 3.18, "least_direct_gap_eV": 3.23, "magnetic_order": "none"}, "structure": {"cell": {"a": 7.497, "b": 5.024, "c": 15.317, "beta": 107.23}, "sites": [["Li", "4e", 0.2398, 0.2427, 0.0796], ["Nb", "4e", 0.0193, 0.7427, 0.1646], ["Nb", "4e", 0.2507, 0.7465, 0.4261], ["Nb", "4e", 0.4907, 0.2342, 0.3314], ["O", "4e", 0.0021, 0.0649, 0.0983], ["O", "4e", 0.0854, 0.5825, 0.7838], ["O", "4e", 0.1478, 0.0692, 0.452], ["O", "4e", 0.2367, 0.5959, 0.155], ["O", "4e", 0.2783, 0.0799, 0.8451], ["O", "4e", 0.3521, 0.6009, 0.5396], ["O", "4e", 0.413, 0.0691, 0.2173], ["O", "4e", 0.4615, 0.5774, 0.9]], "relaxed_in": "PBE+D3", "starting_structure": "a measured one from the Crystallography Open Database", "before_relaxation": {"space_group": "P2_1/c", "cell": {"a": 7.457, "b": 5.033, "c": 15.262, "beta": 107.34}, "sites": [["Li", "4e", 0.2403, 0.2327, 0.0799], ["Nb", "4e", 0.0167, 0.7424, 0.1646], ["Nb", "4e", 0.2508, 0.7451, 0.4249], ["Nb", "4e", 0.4917, 0.2304, 0.3315], ["O", "4e", 0.0005, 0.0598, 0.0989], ["O", "4e", 0.0852, 0.5886, 0.7843], ["O", "4e", 0.1472, 0.0613, 0.4515], ["O", "4e", 0.2354, 0.6, 0.1558], ["O", "4e", 0.2775, 0.0855, 0.8449], ["O", "4e", 0.3551, 0.6077, 0.5389], ["O", "4e", 0.4154, 0.0674, 0.2183], ["O", "4e", 0.4625, 0.5796, 0.8994]]}}, "measured": ["Measured at an unlisted temperature: a = 7.457 Å, b = 5.033 Å, c = 15.262 Å and β = 107.34° (Acta Chemica Scandinavica, 1971; COD 9015591). The relaxed volume is 0.8% larger. In the measured cell, the relaxed fractional coordinates put every atom within 0.06 Å of its measured place."], "notes_on_the_results": {"notes": ["Relaxed LiNb₃O₈: space group P2_1/c, 48 atoms in the primitive cell, 11.48 Å³ per atom, 4.99 g/cm³", "Neighbours: Li has 6 O at 2.09 to 2.35 Å [LiO₆ octahedron, uneven bonds, angles 76 to 105°]. Nb1 has 6 O (5 at 1.83 to 2.07 and 1 at 2.37 Å) [NbO₆ octahedron, uneven bonds, angles 74 to 106°]. Nb2 and Nb3 have 6 O at 1.83 to 2.33 Å [NbO₆ octahedron, uneven bonds, angles 75 to 106°]. O1, O3 and O7 have 2 Nb at 1.87 to 2.06 Å and 1 Li at 2.09 to 2.30 Å. O2 and O5 have 3 Nb (2 at 1.91 to 2.10 and 1 at 2.33 to 2.37 Å, the nearest two 133 to 134° apart). O4 and O6 have 2 Nb (1 at 1.83 and 1 at 2.11 to 2.14 Å) and 1 Li at 2.09 to 2.12 Å. O8 has 2 Nb at 1.93 and 1.95 Å (135° apart) and 1 Li at 2.35 Å. The shortest Li–Nb distance is 3.23 Å and Nb–Nb 3.25 Å.", "Formation energy: −2.641 eV per atom, from bcc Li (space group Im-3m), bcc Nb (space group Im-3m) and O₂ molecules.", "Magnetism: no moments survive from a start with parallel spins.", "Band gap (PBE+D3): 3.18 eV, indirect, from the zone-boundary point k = (0.5, 0, 0) to a point near k = (0, 0.28, 0). The least direct gap is 3.23 eV, at Γ. Here k is in the reciprocal axes of the conventional cell."]}, "run_times": {"this_calculation": ["The learned potential PET-MAD, first guess at the structure, which DFT may not use (48 atoms): 13 s on 4 vCPUs (Intel Xeon).", "PBE+D3 single point, 2 runs (48 atoms): 12 s (18 k-points, spin-polarised) and 28 s (80 k-points) on 16 vCPUs (AMD EPYC).", "PBE+D3 relaxation (48 atoms, 18 k-points, 6 steps): 19 s on 16 vCPUs (Intel Xeon).", "PBE+D3 single point with band energies, 2 runs (48 atoms, 18 k-points): 8 s (bands at 19 k-points) and 23 s (bands at 56 k-points) on 16 vCPUs (AMD EPYC).", "s-dftd3, D3 dispersion energies at several volumes (48 atoms): 1 s on 4 vCPUs (AMD EPYC).", "Together these used 25 vCPU-minutes."]}}